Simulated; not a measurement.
{"formula": "Fe0.75Mn0.25Si", "space_group": "P2_13", "property": "random alloy", "of": {"alloy": "Fe1-xMnxSi", "x": 0.25}, "method": {"name": "r²SCAN on a special quasirandom cell of 64 atoms, at 0 K and without the entropy of mixing", "program": "The DFT code, and icet 4.0 for the arrangement", "known_error": "We have no test on such alloys, and in our tests on eight alloys of two metals, the mixing energy missed the measured or fitted one by 17 meV per atom on average, and by 48 in Cu–Au."}, "notes": ["In our tests on metals, r²SCAN made strong magnets' moments 14% too large on average, and gave moments to many that have no magnetic order, which can also shift a mixing energy.", "The formation energy is relative to antiferromagnetic δ-Mn (lower in r²SCAN than its usual form), ferromagnetic bcc Fe and diamond Si.", "r²SCAN puts the magnetic metals Cr, Fe and Co too low in energy beside many of their compounds, so one that has been made can seem unstable, most of all where that element is among its competing phases. In our tests, the formation energies of CoSb, Co₂P, Zr₂Co, HfCo₂, FeGe, FeSi and Cr₃Si lay about 0.1 to 0.2 eV per atom above measured ones, but those of Pt's alloys with Cr or Fe (CrPt₃, FePt, FePt₃ and Fe₃Pt) lay about as far below."], "structure": {"cell": {"a": 4.467}, "sites": [[{"Fe": 0.75, "Mn": 0.25}, "4a", 0.1108, 0.1108, 0.1108], ["Si", "4a", 0.4051, 0.4051, 0.4051]], "relaxed_in": "r²SCAN", "starting_structure": "one between the relaxed FeSi and MnSi, both begun in the structure of FeSi, which is a calculated one from the Materials Project"}, "values": {"mixing_energy_meV_per_atom": -4.6, "interaction_parameter_eV_per_shared_site": -0.049, "formation_energy_eV_per_atom": -0.295, "net_spin_moment_μB_per_atom": 0.65, "mean_sizes_of_spin_moments_in_atomic_spheres_μB": {"Mn": 2.27, "Fe": 1.17, "Si": 0.08}, "density_g_per_cm3": 6.24, "volume_Å3_per_atom": 11.14, "volume_above_vegards_law_percent": -0.4}, "ground_state": {"method": "r²SCAN", "program": "dft", "energy_above_hull_meV_per_atom": 13}, "notes_on_the_results": {"notes": ["Among measured and predicted phases the hull is of FeSi (P2_13), Mn3Fe2Si3 (P6_3/mcm) and FeSi2 (Cmce), and lies 18 meV per atom below the end members in this structure, from which the mixing energy is taken.", "The mixing energy takes the end members on the cell's own k-points, and would be −4.6 meV per atom with them on their usual meshes. In our tests on small cells of metals, the k-points left errors of up to 4 meV per atom in the mixing energy.", "The cell's spins were started in the ferromagnetic order that was found for MnSi. Another cell, which was started in FeSi's order, gave a mixing energy of 11.6 meV per atom, at x = 0.25. No other start was tried, so a lower state may exist, and a real alloy's spins may be disordered. The mixing energy is taken from each end member's own lowest state, which for FeSi is antiferromagnetic.", "The structure is the supercell's average, in FeSi's symmetry, and the atoms lie up to 0.11 Å from its sites. A learned potential took the relaxation's first steps, and DFT finished it.", "Another structure of this formula, one from OQMD in space group R3, lies 11 meV per atom above the crystal."]}, "run_times": {"this_property": ["r²SCAN single point, 11 runs: from 7 s (8 atoms, 5×5×5 k-mesh, spin-polarised) to 62 s (16 atoms, 216 k-points, spin-polarised, light settings) on 4 vCPUs, summing to 3.3 min.", "r²SCAN single point, 12 runs (spin-polarised): from 11 s (8 atoms, 500 k-points, light settings) to 45 s (16 atoms, 216 k-points, light settings) on 16 vCPUs (AMD EPYC), summing to 4.4 min.", "r²SCAN relaxation, 4 runs (8 atoms): from 12 s (432 k-points, spin-polarised, 5 steps) to 61 s (250 k-points, spin-polarised, 7 steps) on 4 vCPUs, summing to 2.3 min.", "r²SCAN relaxation, 6 runs (spin-polarised): from 19 s (8 atoms, 250 k-points, 7 steps) to 40 s (8 atoms, 1,024 k-points, 2 steps) on 16 vCPUs, summing to 2.9 min.", "r²SCAN single point (16 atoms, 432 k-points, spin-polarised, light settings): 3.2 min on 16 vCPUs (AMD EPYC).", "r²SCAN single point with band energies (16 atoms, 512 k-points, bands at 372 k-points, spin-polarised): 83 s on 16 vCPUs (AMD EPYC).", "The learned potential PET-OMat, first guess at the structure, which DFT may not use (8 atoms): 8 s on 4 vCPUs (AMD EPYC).", "r²SCAN single point, 6 runs (8 atoms): from 5 s (5×5×5 k-mesh, spin-polarised) to 62 s (1,152 k-points, spin-polarised) on 4 vCPUs (AMD EPYC), summing to 1.9 min.", "r²SCAN single point, 17 runs (spin-polarised): from 8 s (16 atoms, 6×6×6 k-mesh, light settings) to 11 min (64 atoms, 144 k-points) on 16 vCPUs (AMD EPYC), summing to 23 min.", "r²SCAN relaxation, 5 runs (spin-polarised): from 9 s (8 atoms, 432 k-points, 6 steps) to 8.1 min (64 atoms, 72 k-points, 7 steps) on 16 vCPUs (AMD EPYC), summing to 13 min.", "r²SCAN single point with band energies (8 atoms, 1,024 k-points, bands at 121 k-points, spin-polarised): 9 s on 16 vCPUs (AMD EPYC).", "The learned potential PET-OMat, relaxations of the shaken end members, with the choice of their supercell, 2 runs (64 atoms): 15 s each on 4 vCPUs (AMD EPYC).", "icet and the learned potential PET-OMat, search for a special quasirandom structure, and its relaxation to start DFT from, 2 runs (64 atoms): 22 to 24 s each on 4 vCPUs (AMD EPYC).", "r²SCAN relaxation, unconverged, 2 runs (64 atoms, 64 k-points, spin-polarised, 6 steps): 9.9 to 19 min each on 16 vCPUs (AMD EPYC).", "Together these used 21 vCPU-hours.", "Its runs, timed or not, include those on its pure end members."]}}